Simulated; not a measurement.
{"property": "capture of carriers at a defect's level", "host": "β-Ga₂O₃", "formula": "Ga2O3", "space_group": "C2/m", "defect": "Hf on a site of Ga next to S on a site of O", "symbol": "Hf_Ga–S_O", "level": "(+2/+1)", "lies_on": "site 1 of O's 3 kinds (3 Ga at a mean 1.91 Å in the crystal) and site 2 of Ga's 2 kinds (6 O at a mean 2.00 Å in the crystal)", "series": ["Capture at the levels of Hf_Ga–S_O in β-Ga₂O₃", "Capture at the (+2/+1) level of Hf_Ga in β-Ga₂O₃, alone and with a neighbouring defect", "Capture at the (+2/+1) level of S_O in β-Ga₂O₃, alone and with a neighbouring defect"], "method": "Every value is calculated by DFT, and not measured, in our plane-wave PAW DFT code. Each is under its method's name: the screened hybrid HSE06; DD-r²SCAN, which is r²SCAN with a share of 1/ε∞ = 0.265 of unscreened exact exchange; the middle-range hybrid HISS; or plain r²SCAN, whose gap is too narrow. The cell has 170 sites, on r²SCAN's lattice, with one mean-value k-point and smooth cutoffs centred on 510 eV (HSE06 and HISS) and 540 eV (DD-r²SCAN and r²SCAN). Each charge's start came from a search of many sites, shapes and spins in r²SCAN and HSE06, on an earlier build. HSE06 relaxed those starts. To find two states that a downhill path joins, one charge's structure is then given the other charge and relaxed. Each method relaxed both states at those spins, and followed each along the line through the minima, with closed shells kept unpolarised. Lower electronic states were searched for at both minima's structures, and not at the other points. The points take a looser SCF tolerance than the default, which moved a test's energy by under 0.2 meV. Where the carrier leaves its orbital on the defect, the difference of the two curves is extended as a straight line. Levels have Kumagai and Oba's correction (Phys. Rev. B 89, 195205), and count from that method's own band edges. The ions beyond the cell are added, as a second vibration that a point charge displaces, to the relaxation energies, Huang–Rhys factors, light, barriers and cross-sections. Cross-sections follow Alkauskas, Yan and Van de Walle (Phys. Rev. B 90, 075202), on each method's anharmonic curves. All take HSE06's electron–phonon coupling with the bands within 26 meV of the edge, uncorrected for the cell's charge, and a point charge's Sommerfeld factor at HSE06's harmonic mean mass. That analysis is by our own code. There is no spin–orbit coupling, dispersion term, vibrational entropy or narrowing of the gap by vibrations.", "lab_check": {"result": "This kind missed most of the marks that were set before it was compared with measurements. Only its levels passed. The figures are HSE06's, mostly for Si, Ge and GaN, and no gate oxide or silicon nitride was checked.", "levels": "Passed in HSE06 and DD-r²SCAN, and missed in the other two. 55 of 57 were found, and missed by 0.13 eV on average (10% of the gap), and by up to 0.67. DD-r²SCAN's missed by 0.13, HISS's by 0.18 and r²SCAN's by 0.28. Differences within a host missed by 0.14 eV, which is 90% of their mean size, though those over 0.2 eV had the right sign in 93% of pairs. The only three in oxides (Ga₂O₃ and ZnO) were all about 0.4 eV too shallow (34 to 71% of their depth). HSE06's gaps of GaN and AlN are 8% too narrow, and the other hybrids' 5 to 16% too wide. Oxides' gaps may be further off.", "relaxation_energies": "Missed. 20 were too large by 0.17 eV on average (53% of the measured mean), as an offset and not a factor, and the other hybrids' were larger still. In GaN about 0.07 eV of that comes from how the measured ones are defined. Changes within a host were good to 28%, and those over 0.1 eV had the right sign in 96% of pairs. Ten phonon energies were 37% too low, largely as they leave out the ions beyond the cell.", "light": "Missed. All 16 energies were too low, by 0.45 eV on average (17%; DD-r²SCAN's missed by 12% and HISS's by 11%) and by up to 1.3 in ZnO, though changes over 0.2 eV within a host all had the right sign. Ten widths in GaN were within 11% on average, but their order was unreliable.", "cross_sections": "Missed badly. 30 of 44 got a value. The 16 that release under three times their relaxation energy were off by a median factor of 10, and by up to 10⁵. The other 14 were off by a median factor of about 6,000, and by up to 10¹⁰ or more, nearly all too low, as were all 7 at attractive centres.", "barriers": "Missed. The cross-sections' own had a value for only 11, which missed by 0.02 eV on average, or as much as their size. Of the 16 classical barriers on the curves, 8 were under 0.1 eV, and the rest were 0.12 to 2.3 eV. So a high barrier or a small cross-section here doesn't show that the real capture is slow."}, "known_error": "A random sample, of 69 levels of 25 defects, was repeated in HSE06 in a cell about twice as large, at one k-point. In gaps over 2 eV the levels moved by 0.3% of the gap on average, the relaxation energies by 1.5% of their mean and the barriers by 5% of theirs. In narrower gaps those were 1.3%, 7% and 27%, the last mostly in a few cases. Cross-sections typically moved under twofold, but at worst by over 10⁵ (in Ge). By the later, fuller set of those repeats, about one in nine distances between the minima, and one in seven Huang–Rhys factors, moved by 10% or more. Searching 26 crossings in all coordinates changed their barriers by about 20% of their mean, and lowered 5 by over 0.1 eV. In a small cell, VASP's HSE06 repeated 172 sums of the two relaxation energies to 0.3% of their mean in the wider gaps, and to 0.5% in the narrower. In one more it ended in another electronic state, and was 55% higher. A barrier that rests on an extended curve is rough. Searching 61 defects again, with three times the random moves, found a lower state at 7 of their 183 stable charges (4%).", "definitions": "Q is the mass-weighted distance along the straight line from the higher charge's minimum (x = 0) to the lower's (x = 1). A charge's relaxation energy is its energy at the other's structure above its own minimum. Its phonon energy is from the cell's curvature along Q about that minimum, and its Huang–Rhys factor counts the phonons in its relaxation. A barrier on the curves is the least classical energy at which the two states meet, with the carrier at its band's edge. Tunnelling or a crossing off the line can make a real activation energy far lower, and a repulsive centre's field adds to it. Marcus's is (released − λ)²/4λ, for the mean relaxation energy λ, where the two are within twofold. A capture is inverted if it releases more than the final charge's relaxation energy. Light's energies are vertical ones, between the level and that band's edge. They're given where they lie in the gap and both charges keep the carrier on the defect, and don't show that it glows. A width is at half height, for a Gaussian. It takes one vibration along the line for all those in the cell, and so is narrower than they would give wherever soft and stiff ones both take part. A cross-section is for direct capture by many phonons alone, into one final structure, and is the coefficient over √(3kT/m), with the density-of-states mass. It leaves out capture through excited or hydrogen-like states, other vibrations, Auger capture and light, so a real one can be far larger. The carrier is taken to be in its band, though many oxides trap holes by themselves. A host's atom between the sites, with an empty site beside it, has sometimes just swung aside by about 1 Å, with its bonds whole. A small v is a vacancy.", "notes_with_values_in_HSE06_unless_they_name_another_method": ["In this host HSE06 traps a hole with no defect, about 0.24 eV from its band's edge. So a defect binds one only by as much as its level is deeper than that.", "Some of these results are doubtful; see the notes after them."], "band_gap_eV": {"HSE06": 4.21, "DD-r²SCAN": 5.54, "HISS": 5.39, "r²SCAN": 3.02}, "level_above_valence_band_eV": {"HSE06": 0.77, "DD-r²SCAN": 1.4, "HISS": 1.24, "r²SCAN": 0.06}, "distance_between_the_minima_u½Å": {"HSE06": 2.88, "DD-r²SCAN": 2.89, "HISS": 2.88, "r²SCAN": 2.59}, "longest_move_of_an_atom_Å": {"HSE06": 0.26, "DD-r²SCAN": 0.27, "HISS": 0.29, "r²SCAN": 0.21}, "part_of_each_relaxation_energy_from_ions_beyond_the_cell_eV": 0.3, "states": [{"charge": 2, "net_spin_μB": 1, "structure_in_HSE06": "One Hf lies on a 6-fold site of Ga, with 5 O at 2.01 to 2.13 Å and 1 S at 2.57 Å. One S lies 0.60 Å from a 3-fold site of O, with 2 Ga at 2.23 to 2.34 Å, 3 O at 2.40 to 2.84 Å and 1 Hf at 2.57 Å. Those two atoms are 2.57 Å apart.", "relaxation_is_a_rough_one_from_an_extended_curve_in": "r²SCAN", "relaxation_energy_eV": {"HSE06": 0.96, "DD-r²SCAN": 1.05, "HISS": 1.08, "r²SCAN": 0.78}, "phonon_energy_meV": {"HSE06": 28, "DD-r²SCAN": 29, "HISS": 30, "r²SCAN": 25}, "Huang_Rhys_factor": {"HSE06": 27.0, "DD-r²SCAN": 29.0, "HISS": 30.0, "r²SCAN": 24.0}}, {"charge": 1, "net_spin_μB": 0, "structure_in_HSE06": "One Hf lies on a 6-fold site of Ga, with 5 O at 2.00 to 2.15 Å and 1 S at 2.45 Å. One S lies 0.50 Å from a 3-fold site of O, with 2 Ga at 2.19 to 2.29 Å, 1 Hf at 2.45 Å and 3 O at 2.78 to 2.84 Å. Those two atoms are 2.45 Å apart.", "relaxation_energy_eV": {"HSE06": 1.39, "DD-r²SCAN": 1.5, "HISS": 1.55, "r²SCAN": 1.07}, "phonon_energy_meV": {"HSE06": 34, "DD-r²SCAN": 36, "HISS": 36, "r²SCAN": 32}, "Huang_Rhys_factor": {"HSE06": 36.0, "DD-r²SCAN": 37.0, "HISS": 38.0, "r²SCAN": 28.0}}], "electron_capture": {"reaction": "Hf_Ga–S_O(+2) + e⁻ → Hf_Ga–S_O(+1)", "centre": "attractive", "energy_released_eV": {"HSE06": 3.44, "DD-r²SCAN": 4.14, "HISS": 4.15, "r²SCAN": 2.97}, "barrier_rests_on_an_extended_curve_in": "DD-r²SCAN and HISS", "Marcus's_barrier_eV": {"HSE06": 1.1, "DD-r²SCAN": 1.61, "HISS": 1.52, "r²SCAN": 1.12}, "emitted_light_eV": {"HSE06": 2.05, "DD-r²SCAN": 2.64, "HISS": 2.6, "r²SCAN": 1.9}, "its_width_at_0_K_eV": {"HSE06": 0.6, "DD-r²SCAN": 0.63, "HISS": 0.65, "r²SCAN": 0.54}, "absorbed_light_that_frees_the_carrier_eV": {"DD-r²SCAN": 5.2, "HISS": 5.24}, "doubts_on_the_cross_section": "With the coupling at Hf_Ga–S_O(+2) instead, HSE06 gives 6.2e-21 cm². An attractive centre often captures much faster through its hydrogen-like states.", "direct_multiphonon_cross_section_at_300_K_cm²": {"HSE06": 2.5e-23, "DD-r²SCAN": "under 1e-24", "HISS": "under 1e-24", "r²SCAN": 2.4e-23}, "in_HSE06": {"coupling_eV_per_u½Å": 0.0009, "coupling_taken_at": "Hf_Ga–S_O(+1)", "Sommerfeld_factor_at_300_K": 15.0, "coefficient_at_300_K_cm³_per_s": 5.7e-16, "cross_section_cm²": {"150 K": "under 1e-24", "450 K": 4.9e-22}, "its_activation_energy_near_300_K_eV": 0.18}}, "hole_capture": {"reaction": "Hf_Ga–S_O(+1) + h⁺ → Hf_Ga–S_O(+2)", "centre": "repulsive", "energy_released_eV": {"HSE06": 0.77, "DD-r²SCAN": 1.4, "HISS": 1.24, "r²SCAN": 0.06}, "barrier_rests_on_an_extended_curve_in": "r²SCAN", "barrier_on_the_curves_eV": {"HSE06": 0.01, "DD-r²SCAN": 0.05, "HISS": 0.01}, "Marcus's_barrier_eV": {"HSE06": 0.04, "DD-r²SCAN": 0.0, "HISS": 0.0, "r²SCAN": 0.2}, "emitted_light_eV": {"DD-r²SCAN": 0.35, "HISS": 0.15}, "absorbed_light_that_frees_the_carrier_eV": {"HSE06": 2.15, "DD-r²SCAN": 2.9, "HISS": 2.79, "r²SCAN": 1.12}, "doubts_on_the_cross_section": "A point charge overstates the repulsion of so heavy or weakly screened a carrier.", "direct_multiphonon_cross_section_at_300_K_cm²": {"HSE06": 2.2e-19, "DD-r²SCAN": 1.1e-19, "HISS": 2.8e-19, "r²SCAN": 1.9e-22}, "its_range_among_the_hybrids_in_decades": 0.4, "in_HSE06": {"coupling_eV_per_u½Å": 0.024, "coupling_taken_at": "Hf_Ga–S_O(+2)", "Sommerfeld_factor_at_300_K": 1.4e-05, "coefficient_at_300_K_cm³_per_s": 1.4e-12, "cross_section_cm²": {"150 K": 8.2e-21, "450 K": 1e-18}, "its_activation_energy_near_300_K_eV": 0.1}}, "agreement_between_methods": {"the_level_lies": {"in the gap's lower half": "HSE06, DD-r²SCAN, HISS and r²SCAN"}, "the_lower_barrier_on_the_curves_is": {"the hole's": "HSE06, DD-r²SCAN, HISS and r²SCAN"}, "the_electron's_capture_is": {"inverted": "HSE06, DD-r²SCAN, HISS and r²SCAN"}, "the_hole's_capture_is": {"not inverted": "HSE06 and r²SCAN", "inverted": "DD-r²SCAN and HISS"}, "range_of_λ_among_the_hybrids_as_percent_of_its_mean": 12}, "atoms_in_HSE06": {"orbital_that_takes_the_carrier": "By Löwdin's projections at x = 0.5 and one k-point, which can make like atoms differ, it has 43% on S1 (mostly p) and 32% on O6 (mostly p), and 2% on the half of the atoms that is furthest from the defect.", "bonds_and_near_distances_that_change_most_Å_from_+2_to_+1": ["S1–O6 2.40 → 2.78", "Ga5–O6 2.127 → 1.902", "Hf1–S1 2.574 → 2.450", "Ga4–O6 2.021 → 1.939", "Ga4–O8 2.014 → 2.082", "Ga2–S1 2.341 → 2.292", "Ga3–O6 1.891 → 1.843"], "columns": "atom | place at x = 0, in Å from the defect's middle | move to x = 1, in Å | moments at x = 0 and 1, in μB | Bader charges likewise", "nearest_atoms": ["Hf1 | -0.45 0.92 0.78 | -0.07 -0.01 0.03 | 0.05 0.00 | 2.71 2.70", "S1 | 0.45 -0.92 -0.78 | -0.03 0.12 0.11 | 0.41 0.00 | -0.77 -1.07", "O1 | -0.58 2.39 2.14 | 0.01 0.04 0.03 | 0.01 0.00 | -1.35 -1.36", "O2 | -2.38 0.78 0.24 | -0.05 0.02 0.01 | 0.01 0.00 | -1.35 -1.35", "O3 | -0.07 2.40 -0.54 | -0.02 0.01 0.02 | 0.00 0.00 | -1.35 -1.35", "O4 | 1.57 0.85 1.38 | -0.02 0.02 0.03 | 0.00 0.00 | -1.37 -1.37", "O5 | -0.56 -0.76 2.09 | -0.01 0.02 0.05 | 0.01 0.00 | -1.37 -1.38", "Ga1 | -0.65 -0.74 -2.71 | 0.04 0.02 0.11 | 0.01 0.00 | 1.88 1.86", "Ga2 | -0.43 -2.43 0.78 | 0.01 0.04 -0.03 | 0.01 0.00 | 1.97 1.95", "O6 | 2.33 -2.13 -1.65 | 0.19 -0.14 -0.12 | 0.39 0.00 | -1.11 -1.33", "O7 | 2.44 0.84 -1.76 | 0.02 -0.01 -0.01 | 0.01 0.00 | -1.33 -1.34", "Ga3 | 2.87 -2.23 0.16 | -0.06 -0.01 -0.11 | 0.01 0.00 | 1.98 1.98", "Ga4 | 2.76 -0.65 -2.96 | -0.01 -0.07 0.04 | 0.00 0.00 | 2.06 2.05", "Ga5 | 2.70 -3.78 -2.94 | 0.05 0.01 0.03 | 0.01 0.00 | 2.05 2.05", "O8 | 2.90 0.82 -4.33 | 0.00 -0.01 0.01 | 0.00 0.00 | -1.34 -1.34"]}, "curves_in_HSE06": {"columns": "x | Q in u½Å | the cell's energy in eV above its own minimum, of Hf_Ga–S_O(+2) | of Hf_Ga–S_O(+1). Brackets mark a point that the curve leaves out, as one charge's electrons are changing their state there or before it, and a dash one that wasn't obtained.", "points": ["-1.73 | -4.98 | 2.491 | –", "-1.27 | -3.67 | 1.400 | (5.014)", "-0.85 | -2.46 | 0.613 | 3.603", "-0.43 | -1.25 | 0.152 | 2.208", "0.00 | 0.00 | 0.000 | 1.090", "0.25 | 0.72 | 0.047 | 0.618", "0.50 | 1.44 | 0.183 | 0.277", "0.75 | 2.16 | 0.395 | 0.070", "1.00 | 2.88 | 0.661 | 0.000", "1.35 | 3.90 | (1.105) | 0.147", "1.71 | 4.93 | (1.697) | 0.615", "2.06 | 5.93 | – | 1.421", "2.40 | 6.93 | – | 2.628"]}, "host_crystal": {"primitive_cell_Å": ["0.0000 3.0398 0.0000", "-1.3888 0.0000 5.6410", "6.1283 -1.5199 0.0022"], "supercell_matrix": [[-2, -2, -1], [-4, 1, 0], [1, -1, -2]], "nearest_image_Å": 12.6, "means_over_directions_in_r²SCAN": {"optical_permittivity": 3.78, "static_permittivity": 11.0, "mean_longitudinal_optical_phonon_meV": 80}, "masses_of_one_band_and_valley_in_HSE06": {"electron": {"density_of_states": 0.27, "harmonic_mean": 0.27}, "hole": {"density_of_states": 3.7, "harmonic_mean": 3.6}}}, "notes_on_the_results": {"notes_with_values_in_HSE06_unless_they_name_another_method": ["Hf_Ga–S_O(+2) is never the lowest charge (a negative U), by at least 0.55 eV: +3 and +1 are equal at 1.31 eV from the valence band's edge.", "In the search for starts this pair at +2 and +1 lay above its separated parts at every Fermi level, so there it isn't bound, and would last only while they can't move."]}, "run_times": ["HSE06 relaxation and search for lower electronic states in our DFT code, 3 runs (170 atoms): 22 to 33 s each on one H100.", "HSE06 in our DFT code: both charges' relaxations, the points of both curves, and the searches for lower electronic states (170 atoms): 189 s on one H100.", "HSE06 relaxation of the perfect supercell, and band edges in the primitive cell, in our DFT code (170 atoms): 19 s on one H200.", "HSE06 electron–phonon couplings with the band edges in our DFT code (170 atoms): 180 s on one H100.", "DD-r²SCAN in our DFT code: both charges' relaxations, the points of both curves, and the searches for lower electronic states (170 atoms): 268 s on one H100.", "DD-r²SCAN relaxation of the perfect supercell, and band edges in the primitive cell, in our DFT code (170 atoms): 17 s on one H200.", "HISS in our DFT code: both charges' relaxations, the points of both curves, and the searches for lower electronic states (170 atoms): 378 s on one H100.", "HISS relaxation of the perfect supercell, and band edges in the primitive cell, in our DFT code (170 atoms): 51 s on one H200.", "r²SCAN in our DFT code: both charges' relaxations, the points of both curves, and the searches for lower electronic states (170 atoms): 1,121 s on 32 vCPUs (AMD EPYC 9755).", "r²SCAN relaxation of the perfect supercell, and band edges in the primitive cell, in our DFT code (170 atoms): 20 s on 32 vCPUs (AMD EPYC)."]}